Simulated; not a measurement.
{"formula": "Ba3Bi2Se6", "space_group": "C2/m", "property": "point defect", "of": {"defect": "Se vacancy", "site": ["Se", "4i", 0.1896, 0, 0.2462]}, "method": {"name": "HSE06 supercell at one k-point, with the atoms held where r²SCAN+rVV10 left them after a search in PBEsol, and corrected for its size", "program": "VASP 6.6.1, with our DFT code for the band gap and the permittivities, and pydefect 0.10.1 for the correction", "known_error": "Seven anion vacancies' levels were 0.5 eV from measured ones on average."}, "notes": ["A shallow level's depth isn't the hybrid's own, since the model takes its mass and permittivity from the study in r²SCAN.", "The remaining notes are on the crystal's structure and ground state.", "The ground state's band edges weren't searched for again with spin–orbit coupling, so its gap with that may be too wide. The ground state's two gaps alone don't show whether spin–orbit coupling has inverted the bands.", "Without spin–orbit coupling, the gap in r²SCAN+rVV10 of a compound of Pb, Bi or Po can be far wider than the real one, as it is in PbTe and Bi₂Te₃.", "With spin–orbit coupling a gap in r²SCAN+rVV10 is usually too narrow, unless the bands are inverted, so it needn't be nearer the real one than the gap without."], "caution": "Some of these results are doubtful; see the notes after them.", "values": {"host_band_gap_eV": 1.24, "stable_charges": [2, 1, 0], "further_charges_may_be_stable": true, "transition_levels": [{"charges": "+2/+1", "above_valence_band_eV": 1.24, "below_conduction_band_eV": 0.0, "kind": "shallow donor"}, {"charges": "+1/0", "above_valence_band_eV": 1.24, "below_conduction_band_eV": 0.0, "kind": "shallow donor"}]}, "structure": {"cell": {"a": 14.861, "b": 4.388, "c": 22.179, "beta": 92.66}, "sites": [["Ba", "4i", 0.0943, 0, 0.3674], ["Ba", "4i", 0.1573, 0, 0.7623], ["Ba", "4i", 0.3656, 0, 0.0455], ["Bi", "4i", 0.1001, 0, 0.1372], ["Bi", "4i", 0.3663, 0, 0.4498], ["Se", "2a", 0, 0, 0], ["Se", "2c", 0, 0, 0.5], ["Se", "4i", 0.1896, 0, 0.2462], ["Se", "4i", 0.256, 0, 0.5797], ["Se", "4i", 0.275, 0, 0.9042], ["Se", "4i", 0.4383, 0, 0.34], ["Se", "4i", 0.4789, 0, 0.1719]], "relaxed_in": "r²SCAN+rVV10", "starting_structure": "a calculated one from the Open Quantum Materials Database"}, "ground_state": {"method": "r²SCAN+rVV10", "program": "our DFT code", "energy_above_hull_meV_per_atom": 50, "magnetic_order": "none"}, "notes_on_the_results": {"notes": ["Charges from +2 to 0 were calculated, in a supercell of 66 atoms whose images lie 9.9 Å apart. There, at one mean-value k-point, away from Γ, VASP relaxed seven defect structures with PBEsol, and then, with r²SCAN+rVV10, the best at each charge that the defect held. A relaxation stops, often at its first step in the second functional, once it is predicted to gain under 4 meV more in the first or 8 meV in the second, and that gain is counted. One that runs out of steps may have up to 50 meV left. The size correction (after Kumagai and Oba) uses a static permittivity taken as 21 to over 200 by axis. In our DFT code's perturbation theory with r²SCAN a polar vibration is too near zero in frequency to fix the permittivity, and that vibration is taken as real and very soft. Of three sites it is on the one that is lowest at a charge of +2, by 0.93 and 1.82 eV in PBEsol. Its other charges were started only there, and on another site its levels may differ. Of the seven sites that Se has, only three were calculated.", "VASP then ran HSE06 on two of the defect's structures and on the perfect cell, with the atoms held. Those are the states that were stable in r²SCAN or might become so, and the hybrid hasn't tested any other charge. The valence-band top is the perfect cell's highest level, moved by r²SCAN's step from its k-point to the true top, and the gap of 1.2 eV is HSE06's by our DFT code. These values leave out spin–orbit coupling, which narrows the ground state's gap by 0.31 eV.", "As the Fermi level rises through the gap, the defect's charge goes from +2 to +1, then 0. (+2/+1) is shallow: no deeper state of its electron was found, and a hydrogen-like model with a calculated band mass of 0.43 free-electron masses binds it by under 0.01 eV. (+1/0) is shallow: no deeper state of its electron was found, and a hydrogen-like model with a calculated band mass of 0.43 free-electron masses binds it by under 0.01 eV. No negative state was found to be stable in the gap.", "Counting from the valence-band top, the study from r²SCAN+rVV10's energies, in the same gap, has (+2/+1) shallow, under 0.01 eV from the conduction-band bottom by a hydrogen-like model; (+1/0) shallow, under 0.01 eV from the conduction-band bottom by a hydrogen-like model.", "At a charge of +2, its nearest Bi (at first 2.70 Å away) moves about 0.35 Å outwards, and its 3 nearest Ba (at first 3.10 to 3.17 Å away) move about 0.1 Å outwards.", "In HSE06 some of the charge is in a band at a charge of +1, so that state is left out.", "No run was made at a negative charge, since the search stops where PBEsol shows no level of the defect's own for more electrons, so such a state isn't ruled out.", "These further numbers aren't settled. A state at a charge of +1 isn't counted, since some of the charge is in a band. If it is counted, then by HSE06's own states, at +2 and +1, (+2/+1) lies 0.34 eV inside the conduction band. The energy of so spread an electron depends on the cell. At its one k-point, the perfect crystal's lowest empty level lies 0.19 eV above the conduction-band bottom, and the electron gains up to 0.06 eV by exchange with itself."]}, "run_times": {"this_property": ["Our DFT code, r²SCAN single point, 2 runs (22 atoms): 29 s (20 k-points) and 39 s (54 k-points) on 4 vCPUs (Intel Xeon).", "Our DFT code, r²SCAN single point with band energies (22 atoms, 40 k-points, bands at 55 k-points): 36 s on 16 vCPUs (AMD EPYC).", "Our DFT code, r²SCAN single point with band energies (22 atoms, 40 k-points, bands at 36 k-points): 58 s on 4 vCPUs (Intel Xeon 6975P-C).", "Our DFT code, HSE06 single point with band energies (22 atoms, 20 k-points, bands at 4 k-points): 8.6 min on 32 vCPUs (Intel Xeon).", "Our DFT code, r²SCAN single point with band energies (22 atoms, 40 k-points, bands at 4 k-points): 25 s on 16 vCPUs (Intel Xeon).", "Our DFT code, r²SCAN DFPT Γ-point phonons, permittivity and Born charges with their ground state (22 atoms, 40 k-points, further k-points of its own for the field's response): 9.7 min on 16 vCPUs (Intel Xeon).", "Our DFT code, r²SCAN DFPT Γ-point phonons with their ground state (22 atoms, 144 k-points): 19 min on 16 vCPUs (Intel Xeon).", "pydefect, finite-size charge corrections, 8 runs: 2 to 5 s each on 4 vCPUs, summing to 26 s.", "Its runs, timed or not, include those on the perfect crystal, and the semilocal search for the defect's structures."]}}